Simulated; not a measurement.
{"formula": "LiVSi2O6", "space_group": "C2/c", "property": "barrier to an ion's migration", "of": {"ion": "Li", "charge": 1, "mechanism": "interstitial", "path": "the easiest that leads in all three directions"}, "method": {"name": "r²SCAN+U (U = 1 eV on V) in a supercell, on paths from nudged elastic bands in the learned potential PET-OMat", "program": "The DFT code, with UPET 0.3.1 and ASE 3.30 for the paths", "known_error": "For insulators' own interstitials we have compared only four barriers with measurements, and plain r²SCAN was 0.2 to 0.4 eV too low for F in three fluorites, and 0.06 for Ag in AgBr; none of those tests was on a magnet."}, "notes": ["The barrier is the least energy, above the lowest form of one isolated interstitial, at which the hops that were found join into one network in three directions. The energy to make the interstitial, its binding to other defects, and zero-point motion are left out.", "The supercell has 60 atoms and repeats every 8.6 Å, with the crystal's lattice held. The interstitial is made by adding Li⁺, against a uniform background charge, so no polaron goes with it.", "The potential's own figures, the hops' lengths and the size corrections come from structures that the learned potential PET-OMat relaxed and DFT didn't. The potential was trained on PBE, and has no notion of charge.", "Each energy has its own size correction, for the strain between the defect and its periodic copies, which the potential finds in a cell of 300 atoms.", "The search follows a limited number of forms and hops, and can miss a lower path.", "Fixed settings of the search for hops, unless a run says otherwise: BFGS relaxes the defect's forms to 0.015 eV/Å or for 150 steps, whichever comes first. Each hop is first relaxed halfway along, in up to 5 of the roomiest ways past the atoms in between. Only hops that may bear on a barrier, and a few more, get a band, by one of those ways. Another way gets one only if its middle lies below that band's top, so a lower way can be missed. A band starts with 5 to 9 images between its ends, and has springs of 1 eV/Å² and the improved tangent. FIRE moves it to 0.3 eV/Å or for 25 steps, and then, with its top image climbing and looser limits for the others, to 0.04 eV/Å or for 80 steps. A band that passes a resting place is split there. A top image that hasn't settled is then moved on its own, by BFGS. A hop is given up if its ends relax to other places, if over 0.12 eV/Å is left on its top image, or if an atom jumps over 2.2 Å between images. In a larger cell BFGS relaxes each form and saddle to 0.01 eV/Å or for 110 steps, with a saddle kept from moving along its unstable mode, or along its band if none is found. It counts as lost there if its fastest atom's distance to one of its 4 nearest neighbours changes by over 0.3 Å. Any band still running 120 minutes into the search is stopped, and so is any relaxation at 180 minutes.", "Fixed settings of the denser bands in PET-OMat: up to 12 hops that still have no saddle, and may decide the easiest path or the barrier that was asked for, get such bands from two starts, and keep the lower. Those have 7 to 35 images between their ends, whatever number the run has set, and springs of 5 eV/Å². FIRE moves them whole for up to 250 steps, and only then do their top images climb, by BFGS. They are given up 220 minutes into the search, and in this potential the search's other two limits on time are 180 minutes longer than usual.", "Fixed settings of DFT's correction of a hop: it takes up to 10 quasi-Newton steps, which start from the potential's force constants and move no atom over 0.2 Å. They end once the next is predicted to change the energy by under 0.02 eV, or 0.06 after the last that is allowed, and that change is added. A saddle whose first forces reach 0.15 eV/Å (rms) is also tested by a step off it, if any step is left.", "The remaining notes are on the crystal's structure and ground state.", "In our tests on oxides, the gap in r²SCAN with a U missed measured ones by 0.5 eV on average, and was about as often too wide as too narrow.", "r²SCAN+U can choose the wrong magnetic order, or give one to a crystal that really has none."], "caution": "Some of these results are doubtful; see the notes after them.", "values": {"barrier_in_all_three_directions_eV": 0.89, "hops_calculated_in_DFT": [{"between": "two like forms of the interstitial", "atoms_move_by_Å": [3.12, 1.26, 1.26], "saddle_above_the_lowest_form_eV": 0.83}, {"between": "two like forms of the interstitial", "atoms_move_by_Å": [4.32, 1.31, 1.26], "saddle_above_the_lowest_form_eV": 0.89}], "neighbours_of_the_ion_that_moves_farthest": {"at_the_limiting_saddle": "3 O at 1.70 to 1.93 Å and 2 Si at 2.16 to 2.47 Å", "nearest_other_atom_there": "O at 2.43 Å", "nearest_O_there_had_they_not_moved": "1.47 to 1.95 Å"}, "size_correction_in_the_barrier_eV": -0.17, "by_the_learned_potential_alone": {"barrier_in_all_three_directions_eV": 1.06, "energies_along_the_limiting_hop_without_size_correction_eV": [0.0, 0.41, 0.85, 0.94, 0.7, 1.22, 0.9, 0.65, 0.4, 0.11, 0.0], "limiting_hop_bows_by_Å": 1.5}}, "structure": {"cell": {"a": 9.647, "b": 8.597, "c": 5.32, "beta": 109.63}, "sites": [["Li", "4e", 0, 0.2402, 0.25], ["V", "4e", 0, 0.5933, 0.25], ["Si", "8f", 0.2025, 0.0909, 0.7289], ["O", "8f", 0.1176, 0.4122, 0.1581], ["O", "8f", 0.1288, 0.2597, 0.6675], ["O", "8f", 0.1444, 0.0007, 0.4425]], "relaxed_in": "r²SCAN+U (U = 1 eV on V)", "starting_structure": "a measured one from the Crystallography Open Database"}, "ground_state": {"method": "r²SCAN+U", "program": "dft", "energy_above_hull_meV_per_atom": 0, "magnetic_order": "antiferromagnetic"}, "notes_on_the_results": {"notes": ["As the potential relaxes it, without DFT, the interstitial is a pair of Li atoms 2.47 Å apart, in place of one on a site of Li.", "In the potential, and before any correction for the cell's size, the limiting hop has a resting place on the way, 0.52 eV below the saddle.", "The supercell's net moment is 0.0 μB with the interstitial at rest, and 0.0 at the saddle. Each was started from one pattern of spins, and other states of the spins or orbitals, which weren't searched, could shift the barrier.", "On the potential's interstitial and saddle, r²SCAN+U found forces of 0.20 eV/Å (rms). Relaxing them in r²SCAN+U moved atoms by up to 0.20 Å. That took 2 steps for the interstitial and 1 step for the saddle.", "Of 7 candidate hops, the potential has a finished band for 4. The search dropped 1 of the 7 beforehand, for lying over about 5 eV halfway or for sliding to another resting place. With no correction for the cell's size, it has the limiting hop's top at 1.22 eV. The lowest hops that this calculation left to the potential are one in which 3 atoms move together, by 4.90, 1.31 and 1.26 Å, with its top at 0.81 eV; one in which 3 atoms move, but not in step, by 4.08, 1.26 and 1.26 Å, at 1.22 eV. Those with no finished band include one in which 3 atoms move, by 5.83, 1.31 and 1.26 Å, whose roughly relaxed middle lies at 2.17 eV.", "The limiting hop has another hump, at 0.94 eV in the potential, which DFT didn't calculate, so the barrier may be higher.", "The easiest path, which crosses the crystal along c, takes 0.54 eV, by a calculation that rests partly on structures which only the potential relaxed.", "To the potential this lattice is squeezed, with a mean pressure of 5.3 GPa, which can shift its own values. PET-OMat learned the oxides and fluorides of V with a Hubbard U. PET-OMat takes no spins as input, and learned mostly from parallel ones.", "In the supercell the potential has 0.81 eV for the saddle that limits its own easiest path, and on the same structures, with no atom moved, a second potential, MACE-MPA-0, has 0.74 eV."]}, "run_times": {"this_property": ["The learned potential PET-OMat, relaxations and nudged elastic bands for an interstitial's hops, then single points of the smaller cell in MACE-MPA-0 (61 atoms, at least 4 paths, minima and saddles relaxed again with 301 atoms): 56 min on 16 vCPUs (AMD EPYC).", "The learned potential PET-OMat, finite-difference Hessian to precondition DFT's steps, 3 runs (61 atoms): 29 to 31 s each on 4 vCPUs (Intel Xeon), summing to 90 s.", "r²SCAN+U single point, 9 runs (61 atoms, 1 k-point, spin-polarised, charged cell): 24 to 36 s each on 4 vCPUs, summing to 4.7 min.", "Together these used 15 vCPU-hours."]}}